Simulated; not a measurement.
{"fragment": "HCl", "formula": "HCl", "face": "Ir(111)", "about": "Part of a network of reactions for the thermal atomic layer deposition of Ir on itself. The slab was cut from the crystal at rev-vdW-DF2's lattice (a = 3.859 Å), and is 11.1 Å thick, with its lowest 67% of atoms held. In rev-vdW-DF2's tests of this slab with Cl, CO and an adatom, a finer k-mesh than the energies' moved an energy of adsorption by up to 0.02 eV (1.0%), a wider cell (where the site was the same) by 0.05 eV (2.3%), and more held layers by 0.06 eV (2.9%), where the percentages are of those energies' mean size.", "method": "Plane-wave PAW DFT. rev-vdW-DF2 made the structures and vibrations, from starts that learned potentials proposed, and r²SCAN+rVV10, optB88-vdW and RPBE are single points on those structures. optB88-vdW is close kin to rev-vdW-DF2, so their agreement shows little, and RPBE has no dispersion, so it binds large fragments too weakly. A star marks what is adsorbed. Each fragment is alone in its cell on a clean face, where a film that grows is crowded and rough. Energies are electronic, with no zero-point energy unless they say so. The slab is Ir96, with its lowest 64 atoms held, in a cell of 1.03 nm² by 27.5 Å, with a dipole correction. Its k-mesh is 2×2 shifted for structures and 3×3 shifted for energies, which are extrapolated from a Gaussian smearing of 0.2 eV. Each energy had a search for lower electronic states. rev-vdW-DF2's also tested for a magnet, and the other methods have spin only where it found one. Free molecules and solids were relaxed in rev-vdW-DF2 too, in cells and meshes of their own, and each method has one cutoff for them and the slab. Atoms count as bonded within 1.22 times the sum of their covalent radii plus 0.1 Å, and hollows of different stacking aren't told apart. Wavenumbers are with the slab held still, so by the reduced mass the stretch of a bond to one of its atoms is too low, by up to about half where that atom is much the lighter.", "search": "The learned potential PET-MAD relaxed 32 starts, which were made by docking it at random sites. It then tried 16 changes to the lowest. Another learned potential relaxed 48 more starts. DFT relaxed 4 of the proposed structures.", "known_errors": ["Against 9 binding energies of H, O and small molecules on Ru, Rh and Ir, derived from measurements, the mean absolute error was 0.33 eV (29% of the mean size) in rev-vdW-DF2, 0.49 (43%) in r²SCAN+rVV10, 0.33 (29%) in optB88-vdW and 0.29 (25%) in RPBE. In rev-vdW-DF2, all of them were too strong. RPBE's error is mostly that of NH₃ and two alkanes, which it binds too weakly or not at all. In rev-vdW-DF2, 7 differences between them of over 0.2 eV (0.61 on average) were 25% off, and 100% had the right sign. So rev-vdW-DF2 missed our pass mark (0.2 eV and 25%, with differences under 50% off and 85% right in sign). Trends between faces are barely tested. No measured case had a halogen, a precursor or a large ligand, or was on Mo or a compound.", "A random 75 early fragments were searched again, about three times as hard and from another seed. In rev-vdW-DF2 that found a state over 0.1 eV lower (3% of a mean formation energy) in 6 of them, by at most 0.8 eV. The larger ones among them had had about 50 to 65 starts on PET-MAD, where later ones have 112."], "first_starts_that_became_something_else_on_PET-MAD": {"Cl* + H*": 18}, "adsorption_energy_eV": {"reaction": "HCl(g) → HCl*", "rev-vdW-DF2": -0.27, "r²SCAN+rVV10": -0.39, "optB88-vdW": -0.28, "RPBE": 0.22, "range": "0.61 eV, 210% of their mean size (0.12 eV without RPBE)", "signs": "differ, but only by RPBE's"}, "desorption": {"about": "Whole, by detailed balance with an ideal gas, assuming that every collision sticks with no barrier, on 15 sites a nm². It may react sooner. The adsorbate's atoms vibrate harmonically on a rigid slab, with imaginary modes and those under 50 cm⁻¹ raised to that, which understates the entropy of what is loosely bound.", "°C": [200, 300, 400], "rev-vdW-DF2_zero_point_change_on_adsorbing_eV": 0.03, "free_energy_of_adsorption_at_10_Pa_eV": {"rev-vdW-DF2": [0.68, 0.86, 1.05], "r²SCAN+rVV10": [0.55, 0.74, 0.93], "optB88-vdW": [0.67, 0.86, 1.04]}, "log10_rate_constant_per_s": {"rev-vdW-DF2": [11.3, 11.7, 11.9], "r²SCAN+rVV10": [10.0, 10.6, 11.0], "optB88-vdW": [11.3, 11.6, 11.9], "range": [1.3, 1.1, 0.9]}, "unbound_at_this_structure_or_too_weakly_bound_for_a_rate_in": ["RPBE"]}, "in_rev-vdW-DF2": {"bonded": "Cl to 1 Ir", "bonds_to_the_slab_Å": {"Cl1–Ir(s)": [2.64]}, "own_bonds_Å": {"Cl1–H2": 1.31}, "bader_charge_e": 0.09, "bader_charges_e": {"Cl1": -0.21, "H2": 0.3}, "work_function_eV": {"clean": 5.75, "with_it": 5.25}, "d_band_centre_of_the_bonded_atoms_when_clean_eV": -2.13, "largest_move_of_a_slab_atom_Å": 0.05, "wavenumbers_cm-1": "52 54 74 93 355 2667", "poses_and_their_eV_above_it_on_the_structures_mesh": [["Cl to 1 Ir", 0.0], ["no bond to the slab", 0.06]], "structure_Å": "Cl1 0.00 0.00 2.69; H2 0.64 1.14 2.72; Ir(s) -0.03 -0.04 0.05"}, "run_times": ["a search for a fragment's poses with the learned potential PET-MAD (98 atoms): 288 s on 16 vCPUs (AMD EPYC).", "relaxations with a learned potential, and not DFT (98 atoms): 5 s on one shared H100.", "rev-vdW-DF2 relaxation of a slab, 5 runs (96 to 98 atoms): 58 to 420 s each on 16 vCPUs (AMD EPYC).", "rev-vdW-DF2 single point on a slab, with a search for lower electronic states, 4 runs (96 to 98 atoms): 30 to 530 s each on 16 vCPUs (AMD EPYC).", "r²SCAN+rVV10 single point on a slab, with a search for lower electronic states, 2 runs (96 to 98 atoms): 206 to 291 s each on 16 vCPUs (AMD EPYC).", "optB88-vdW single point on a slab, with a search for lower electronic states, 2 runs (96 to 98 atoms): 52 to 90 s each on 16 vCPUs (AMD EPYC).", "RPBE single point on a slab, with a search for lower electronic states, 2 runs (96 to 98 atoms): 39 to 59 s each on 16 vCPUs (AMD EPYC).", "rev-vdW-DF2 force constants of an adsorbate by finite differences in the DFT code (98 atoms): 340 s on 16 vCPUs (AMD EPYC)."]}